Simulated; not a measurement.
{"formula": "Pd3ScS4", "space_group": "Pm-3n", "property": "optical response and colour of a metal", "method": {"name": "r²SCAN", "program": "dft", "known_error": "In our tests on 21 metals, its reflectance near 633 nm missed the measured one by 4 percentage points in the median, but by 19 to 28 in copper, TiN and AuAl₂, and in an earlier test by 38 in VN."}, "notes": ["The spectrum is that of independent particles, without local fields or spin–orbit coupling. The free electrons' damping isn't calculated, but taken as 0.1 eV. The transitions between bands are smeared by 0.1 eV, and their lifetimes, which would smooth peaks and dips, are left out.", "A reflectance is a flat surface's at normal incidence, and the colour is that of its mirror reflection in daylight. They and ε are means over polarisations. The film is free-standing and has that mean ε, and the sunlight is AM1.5G. The sphere is far smaller than the wavelength, and a value for a range is a mean over photon energy.", "The lowest plasmon is taken as the first energy at which ε₁ rises through zero with an ε₂ under 2, or under 5 if that zero is sharp. The strongest peak of energy loss can lie far higher. Over 8 eV ε₁ often grazes zero, so the plasmon can be many eV wide, and another zero could have counted. Its energy hasn't been tested against measurement."], "values": {"unscreened_plasma_energy_of_free_electrons_eV": 2.76, "lowest_plasmon_eV": 20.3, "interband_onset_eV": null, "reflectance_percent": {"450 nm": 47, "550 nm": 43, "633 nm": 40, "650 nm": 39}, "permittivity_at_633_nm": {"ε1": 13, "ε2": 11}, "interband_ε2": {"0.5 eV": 21, "0.75 eV": 8.2, "1 eV": 5.5, "1.25 eV": 3.9, "1.5 eV": 8.8, "2 eV": 11, "3 eV": 12, "5 eV": 6.4}, "colour_CIELAB": {"L*": 72, "a*": -2, "b*": -5, "C*": 5}, "sunlight_absorbed_by_an_opaque_piece_percent": 59, "daylight_through_a_10_nm_film_percent": 29, "absorption_of_a_small_sphere_in_water_um2_per_um3": {"400 to 700 nm": 12, "700 to 1350 nm": 5.0}, "mean_interband_ε2_from_800_to_2500_nm": 8.3}, "structure": {"cell": {"a": 6.594}, "sites": [["Pd", "6c", 0.25, 0, 0.5], ["Sc", "2a", 0, 0, 0], ["S", "8e", 0.25, 0.25, 0.25]], "relaxed_in": "r²SCAN", "starting_structure": "a guess, made by putting other elements into another crystal's structure, and relaxing or resizing it with learned potentials"}, "ground_state": {"method": "r²SCAN", "program": "dft", "energy_above_hull_meV_per_atom": 113, "magnetic_order": "none"}, "notes_on_the_results": {"notes": ["The mean ε₁ first rises through zero at 0.87 eV, but with an ε₂ of 6.9 that is too damped to count as a plasmon. The lowest zero that is sharp, or has little loss, is the plasmon at 20.30 eV.", "Up to 8 eV, the mean ε₂ of the transitions between bands has a local peak of 19 at 2.6 eV. It is already over 1 at 0.3 eV, the lowest energy that is looked at, so no onset is given. A clear window, in which it stays under 1 just above the plasmon, is looked for only where the plasmon lies under 5 eV.", "Between 0.5 and 5 eV, a small sphere of it in water absorbs with its most prominent peak at 0.83 eV, where its cross-section for each volume is 12 μm² per μm³ and ε is −2.1 + 7.3i. By 5 eV that cross-section has risen further, to 64. The sphere's plasmon needs ε₁ near −3.5 and a small ε₂."]}, "run_times": {"this_property": ["r²SCAN single point with independent-particle optics (16 atoms, 256 k-points, 215 bands, k·p interpolation between the k-points): 86 s on 4 vCPUs (AMD EPYC)."]}}